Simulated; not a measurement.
{"formula": "AlV4Te8", "space_group": "F-43m", "property": "effective masses", "method": {"name": "r²SCAN+rVV10 without spin–orbit coupling or phonons, as the bare bands' conductivity masses, averaged over each edge's carriers at 300 K", "program": "The DFT code and BoltzTraP2 26.3.1"}, "notes": ["The distance to the next band is the least at one k-point, among the states within 0.1 eV of the edge.", "The masses are averaged over magnetic domains.", "A density-of-states mass is that of one band with both spins which would hold as many carriers.", "The moments are held in their order, which a real crystal may have lost at 300 K. Another order, even of nearly the same energy, can halve or double a heavy mass.", "The remaining notes are on the crystal's structure and ground state.", "r²SCAN+rVV10 can choose the wrong magnetic order, or give one to a crystal that really has none."], "caution": "Some of these results are doubtful; see the notes after them.", "structure": {"cell": {"a": 11.102}, "sites": [["Al", "4a", 0, 0, 0], ["V", "16e", 0.3915, 0.3915, 0.3915], ["Te", "16e", 0.1362, 0.1362, 0.1362], ["Te", "16e", 0.6299, 0.6299, 0.6299]], "relaxed_in": "r²SCAN+rVV10", "starting_structure": "a calculated one, made by putting other elements into a structure from the Materials Project or the Crystallography Open Database and relaxing it with the learned potential PET-OMat"}, "values": {"electron_mass_mₑ": 14, "electron_density_of_states_mass_mₑ": 6.9, "effective_density_of_conduction_states_at_300_K_per_cm3": 4.6e+20, "conduction_bottom_at": "Γ", "distance_to_the_next_conduction_band_of_its_spin_eV": 0.0, "distance_to_the_conduction_bottom_of_the_other_spin_eV": 0.03, "hole_mass_mₑ": 2.0, "hole_density_of_states_mass_mₑ": 1.3, "effective_density_of_valence_states_at_300_K_per_cm3": 3.5e+19, "valence_top_at": "Γ", "distance_to_the_next_valence_band_of_its_spin_eV": 0.0, "distance_to_the_valence_top_of_the_other_spin_eV": 0.04}, "ground_state": {"method": "r²SCAN+rVV10", "program": "dft", "energy_above_hull_meV_per_atom": 19, "magnetic_order": "ferromagnetic"}, "notes_on_the_results": {"notes": ["Spin–orbit coupling, which is left out, takes much of r²SCAN+rVV10's gap, so the real masses may be far from these, and even several times lighter.", "HSE06 puts the conduction bottom at L, so the electrons' masses may differ from these.", "The gap of these bands, 0.14 eV, is well under HSE06's, 0.30, but HSE06 can overstate the gaps of such compounds, so either may be the nearer.", "The real crystal may be a metal, without these band edges.", "The remaining notes are on the crystal's structure and ground state.", "A distortion to a lower symmetry strains the crystal by up to 0.8% and shifts atoms by up to 0.05 Å, which is averaged out in the structure that is given.", "Calculated moments can open a gap as narrow as this crystal's in one that is really a metal, as r²SCAN's do in TaSe₂, though a real gap may also be wider."], "on_the_method": {"known_error": "We have no test on magnets or on bands as narrow as its electrons', whose masses depend strongly on the functional, and whose real carriers often hop as small polarons."}}, "run_times": {"this_property": ["r²SCAN+rVV10 single point with band energies, 6 runs (13 atoms, 5×5×5 k-mesh, spin-polarised): from 17 s (bands at 28 k-points) to 89 s (bands at 320 k-points) on 16 vCPUs (AMD EPYC), summing to 5.6 min.", "BoltzTraP2, band interpolation and Boltzmann transport (13 atoms, 8 bands, 346 irreducible k-points): 25 s on 4 vCPUs (AMD EPYC).", "Together these used 91 vCPU-minutes."]}}